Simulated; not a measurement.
{"formula": "Ti4Pd3Cu4", "space_group": "Immm", "property": "magnetic ground state among collinear orders", "method": {"name": "r²SCAN", "program": "dft", "known_error": "On metals with no moment on V to Ni or in an f shell in our tests, it told rightly whether a magnet has a net moment or is an antiferromagnet in 4 of 7, gave moments to 7 of 18 that have no magnetic order, and made weak magnets' moments several times too large. Its competing phases and elements may have used any of our builds. Put on one zero, their energies agreed within 0.13 meV per atom in nine of ten, but about one magnetic run in fifty ended in another state."}, "notes": ["The moments are spins alone, and a site's is that within a sphere whose radius is about 0.4 of its atom's shortest bond.", "A label such as Ti1 counts that element's sites, in the structure's order.", "r²SCAN can give a metal moments that are too large, or that the real one lacks, and can choose the wrong order."], "caution": "Some of these results are doubtful; see the notes after them.", "values": {"magnetic_order": "antiferromagnetic", "kind_of_order_is_decided_in_this_method": false, "net_moment_μB_per_formula_unit": 0.0, "site_moments_μB": {"Ti1": [0.32, -0.32], "Ti2": [0.54, -0.54], "Pd1": [0.07, -0.07]}, "list_of_orders": [{"order": "the ground state's order (spins opposed in none of the Ti1–Ti1 pairs at 3.56 Å, none at 4.58 Å, all at 4.60 Å and all of the Ti1–Ti2 pairs at 4.67 Å)", "energy_meV_per_magnetic_atom": -3.5}, {"order": "parallel spins with other moments on Ti", "energy_meV_per_magnetic_atom": -2.1}, {"order": "spins opposed in none of the Ti1–Ti1 pairs at 3.56 Å, none at 4.58 Å, all at 4.60 Å and half of the Ti1–Ti2 pairs at 4.67 Å", "energy_meV_per_magnetic_atom": -0.8}, {"order": "parallel spins", "energy_meV_per_magnetic_atom": 0}]}, "structure": {"cell": {"a": 2.861, "b": 3.588, "c": 30.272}, "sites": [["Ti", "4i", 0, 0, 0.1842], ["Ti", "4i", 0, 0, 0.45], ["Pd", "2a", 0, 0, 0], ["Pd", "4i", 0, 0, 0.3613], ["Cu", "4i", 0, 0, 0.0932], ["Cu", "4i", 0, 0, 0.2697]], "relaxed_in": "r²SCAN", "starting_structure": "a calculated one from the Alexandria database"}, "ground_state": {"method": "r²SCAN", "program": "dft", "energy_above_hull_meV_per_atom": 53}, "notes_on_the_results": {"notes": ["By their coarse meshes of k-points, the list's energies can be several meV off.", "The magnetic order is undecided, since the lowest states are too close to rank with confidence. One of them has a net moment of 0.8 μB per formula unit, and the values are for another. Spins are parallel out to 4.16 Å, and opposed in half of the Ti1–Ti1 pairs at 4.59 Å and in all of the Ti1–Ti2 pairs at 4.67 Å. The spins form alternating (010) layers, 1.8 Å apart.", "This is the lowest state found from 17 collinear starts. The list's distances and energies, per Ti, are from rougher runs with fewer k-points, on the structure relaxed from parallel spins. With the two compared states relaxed and with the full k-points, this state lies 3.7 meV per Ti below the state that is the list's zero. The list leaves out further states, from −0.3 up."]}}